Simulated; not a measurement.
{"formula": "Ni3CuGa2", "space_group": "P-3m1", "property": "Bader charges", "method": {"name": "r²SCAN, with Bader's analysis of the density", "program": "our DFT code", "known_error": "In our tests on over 100 crystals, our DFT code's and VASP's mean charges of an element differed by 0.01 e in the median, and by about 0.3 e at most, in perchlorates, where our DFT code's match a calculation with all the electrons."}, "notes": ["Sites are numbered by element in the order of the structure's list, and are given only where an element's atoms differ by 0.05 e or more.", "A Bader charge is not an oxidation state: in a salt it's usually smaller, and in an alloy it also counts how the atoms share the space.", "Our own script averages the atoms' charges, and gives any maximum of the density on a bond between two like atoms of a non-metal or metalloid to those atoms.", "Electrons between the atoms, as in an electride, count as an atom's unless the density has a maximum there."], "values": {"mean_charges_e": {"Ni": -0.25, "Cu": 0.02, "Ga": 0.36}, "charges_of_unlike_sites_e": {"Ni1": -0.25, "Ni2": -0.3, "Ni3": -0.2}, "mean_basin_volumes_Å3": {"Ni": 11.7, "Cu": 11.0, "Ga": 11.6}}, "structure": {"cell": {"a": 4.022, "c": 9.876}, "sites": [["Ni", "2c", 0, 0, 0.2488], ["Ni", "2d", "1/3", "2/3", 0.0793], ["Ni", "2d", "1/3", "2/3", 0.5794], ["Cu", "2d", "1/3", "2/3", 0.332], ["Ga", "1a", 0, 0, 0], ["Ga", "1b", 0, 0, 0.5], ["Ga", "2d", "1/3", "2/3", 0.8237]], "relaxed_in": "r²SCAN", "starting_structure": "a calculated one from the Alexandria database"}, "ground_state": {"method": "r²SCAN", "program": "our DFT code", "energy_above_hull_meV_per_atom": 22, "magnetic_order": "none"}, "run_times": {"this_property": ["Our DFT code, r²SCAN single point with Bader charges (12 atoms, 576 k-points): 34 s on 4 vCPUs (Intel Xeon)."]}}